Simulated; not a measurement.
{"step": "Al(Me-amd)(CH3)2* → Al(CH3)2* + Me-amd*", "abbreviations": {"Me-amd": "N,N'-dimethylacetamidinate, C4H9N2"}, "face": "Rh(111)", "about": "Part of a network of reactions for the thermal atomic layer deposition of Rh on itself. The slab was cut from the crystal at rev-vdW-DF2's lattice (a = 3.811 Å), and is 6.6 Å thick, with its lowest 50% of atoms held. In rev-vdW-DF2's tests of this slab with Cl, CO and an adatom, a finer k-mesh than the energies' moved an energy of adsorption by up to 0.01 eV (0.6%), a wider cell (where the site was the same) by 0.04 eV (2.1%), and more held layers by 0.06 eV (3.0%), where the percentages are of those energies' mean size. The clean slab has no moment in rev-vdW-DF2, but r²SCAN+rVV10 has a magnetic state that is 3 meV an atom lower, which isn't used.", "method": "Plane-wave PAW DFT in our DFT code. rev-vdW-DF2 made the structures and vibrations, from starts that learned potentials proposed, and r²SCAN+rVV10, optB88-vdW and RPBE are single points on those structures. optB88-vdW is close kin to rev-vdW-DF2, so their agreement shows little, and RPBE has no dispersion, so it binds large fragments too weakly. A star marks what is adsorbed. Each fragment is alone in its cell on a clean face, where a film that grows is crowded and rough. Energies are electronic, with no zero-point energy unless they say so. The slab is Rh64, with its lowest 32 atoms held, in a cell of 1.01 nm² by 25 Å, with a dipole correction. Its k-mesh is 2×2 shifted for structures and 3×3 shifted for energies, which are extrapolated from a Gaussian smearing of 0.2 eV. Each energy had a search for lower electronic states. rev-vdW-DF2's also tested for a magnet, and the other methods have spin only where it found one. Wavenumbers are with the slab held still, so by the reduced mass the stretch of a bond to one of its atoms is too low, by up to about half where that atom is much the lighter. Reactants and products are each at their lowest found, and apart, from runs that aren't among those timed here. Free molecules and solids were relaxed in rev-vdW-DF2 too, in cells and meshes of their own, and each method has one cutoff for them and the slab. Atoms count as bonded within 1.22 times the sum of their covalent radii plus 0.1 Å, and hollows of different stacking aren't told apart.", "search": "The learned potential PET-MAD began 32 scans, and refined the lowest, which it also tried at 24 other places. Another learned potential climbed from 32 copies of the lowest tops. DFT tried 2 of the lowest paths, and a lower one may exist. Moves between sites and conformers are taken to be faster than the step. One calculator jumped between all these structures, which is the likely cause of any warning on its trajectory's energy.", "known_errors": ["Against 15 barriers of small molecules on Ru, Rh, Ir and NiAl, derived from measurements (three are those of functionals that match molecular beams, one of them RPBE), the mean absolute error was 0.41 eV (46% of the mean size) in rev-vdW-DF2, 0.50 (55%) in r²SCAN+rVV10, 0.35 (39%) in optB88-vdW and 0.16 (18%) in RPBE. On average rev-vdW-DF2 put the 7 from the gas 0.56 eV (77%) too low, the 5 splittings on the surface 0.29 eV (31%) too low and the 3 recombinations 0.28 eV (22%) too high. In rev-vdW-DF2, 29 differences between them of over 0.2 eV (0.87 on average) were 58% off, and 86% had the right sign. So rev-vdW-DF2 missed our pass mark (0.2 eV and 25%, with differences under 50% off and 85% right in sign). RPBE met it. Trends between faces are barely tested. No measured case had a halogen, a precursor or a large ligand, or was on Mo or a silicide.", "In all 26 whole reactions that were checked against tabulated enthalpies (of metal halides, carbonyls and RuO₄), all four methods put the way from the gaseous precursor to the film too far uphill, by a mean 1.6 to 1.9 eV a molecule (47% to 57% of the mean size). Their spread doesn't show this error, and how it's shared among the steps is unknown.", "A random 162 steps were searched again on PET-MAD alone, about three times as hard and from another seed. In rev-vdW-DF2 its top was over 0.1 eV lower (about 14% of a typical barrier) in 24, and that much higher in 11. Only 10 of the lower ones were converged saddles that lead to the products, and those were at most 0.5 eV lower.", "As a test of the program alone, VASP made r²SCAN+rVV10 single points on the same structures for 1099 steps of smaller fragments without spin. Its barriers differed from our DFT code's by a mean 0.004 eV (0.6% of their mean size), and by at most 0.03."], "outcome": "The top is a saddle that was converged on DFT's forces, with a negative curvature along its mode. DFT relaxations from its two sides gave the structures before and after it. Those could stop at 0.05 eV/Å, so either may be a shelf and no true minimum.", "top_above_the_reactants_eV": {"rev-vdW-DF2": 0.33, "r²SCAN+rVV10": 0.38, "optB88-vdW": 0.34, "RPBE": 0.27, "range": "0.11 eV, 33% of their mean size (0.05 eV without RPBE)"}, "top_above_the_free_molecule_eV": {"rev-vdW-DF2": -2.17, "r²SCAN+rVV10": -2.64, "optB88-vdW": -2.14, "RPBE": 0.15, "range": "2.79 eV, 157% of their mean size (0.50 eV without RPBE)", "signs": "differ, but only by RPBE's"}, "reaction_energy_eV": {"rev-vdW-DF2": 0.09, "r²SCAN+rVV10": 0.15, "optB88-vdW": 0.12, "RPBE": -0.24, "range": "0.39 eV, 260% of their mean size (0.06 eV without RPBE)", "signs": "differ, but only by RPBE's"}, "rates": {"about": "By transition-state theory, at kT/h over the highest in free energy of the top and the two sides, with no tunnelling, diffusion or count of equivalent paths. Where two fragments meet, a constant is per site, and is to be multiplied by both coverages. The adsorbate's atoms vibrate harmonically on a rigid slab, with imaginary modes and those under 50 cm⁻¹ raised to that, which understates the entropy of what is loosely bound.", "°C": [200, 300, 400], "forward": {"rev-vdW-DF2_zero_point_change_to_the_top_eV": -0.04, "rev-vdW-DF2_prefactor_over_the_top_at_300_°C_per_s": "2.5e+13", "log10_rate_constant_per_s": {"rev-vdW-DF2": [10.3, 10.9, 11.3], "r²SCAN+rVV10": [9.7, 10.4, 10.8], "optB88-vdW": [10.1, 10.7, 11.2], "RPBE": [10.8, 11.3, 11.7], "range": [1.1, 0.9, 0.9], "range_without_RPBE": [0.6, 0.5, 0.5]}}, "backward": {"rev-vdW-DF2_zero_point_change_to_the_top_eV": 0.01, "rev-vdW-DF2_prefactor_over_the_top_at_300_°C_per_s": "3.9e+11", "log10_rate_constant_per_s": {"rev-vdW-DF2": [9.0, 9.4, 9.7], "r²SCAN+rVV10": [9.0, 9.5, 9.8], "optB88-vdW": [9.2, 9.6, 9.9], "RPBE": [6.1, 7.0, 7.7], "range": [3.1, 2.6, 2.2], "range_without_RPBE": [0.2, 0.2, 0.2]}}, "from_the_gas": {"about": "Of an ideal gas that is trapped at every collision, and then either leaves or takes this step, on 15 sites a nm².", "collisions_per_site_and_s_at_10_Pa": [6800.0, 6200.0, 5700.0], "log10_chance_per_collision": {"rev-vdW-DF2": [0.0, 0.0, 0.0], "r²SCAN+rVV10": [0.0, 0.0, 0.0], "optB88-vdW": [0.0, 0.0, 0.0], "RPBE": [-9.6, -9.2, -8.9], "range": [9.6, 9.2, 8.9], "range_without_RPBE": [0.0, 0.0, 0.0]}}}, "in_rev-vdW-DF2": {"apart": {"Al(Me-amd)(CH3)2*": "Al to 3 Rh; C to 1 Rh; N to 1 Rh (×2)", "Al(CH3)2*": "Al to 3 Rh; C to 1 Rh", "Me-amd*": "N to 1 Rh (×2)"}, "along_the_path": {"before": {"eV_against_the_top_on_the_structures_mesh": -0.3, "parting_Al1–N14_Å": 2.03, "bonded": "Al to 3 Rh; C to 1 Rh; N to 1 Rh (×2)"}, "top": {"eV_against_the_top_on_the_structures_mesh": 0.0, "parting_Al1–N14_Å": 2.77, "bonded": "Al to 3 Rh; C to 1 Rh; N to 1 Rh (×2)"}, "after": {"eV_against_the_top_on_the_structures_mesh": -0.1, "parting_Al1–N14_Å": 3.56, "bonded": "Al to 3 Rh; C to 1 Rh; N to 1 Rh (×2)"}}, "at_the_top": {"bonds_to_the_slab_Å": {"Al1–Rh(s)": [2.38, 2.43, 2.8], "C6–Rh(s)": [2.17], "N14–Rh(s)": [2.08], "N20–Rh(s)": [2.05]}, "own_bonds_Å": {"Al1–C2": 1.97, "Al1–C6": 2.35, "C10–N14": 1.47, "N14–C15": 1.35, "C15–C16": 1.51, "C15–N20": 1.33, "N20–C21": 1.46}, "bader_charge_e": 0.66, "bader_charges_e": {"Al1": 2.04, "C2": -0.7, "C6": -0.36, "C10": 0.31, "N14": -1.08, "C15": 1.0, "C16": 0.01, "N20": -1.06, "C21": 0.32}, "work_function_eV": {"clean": 5.43, "with_it": 3.9}, "d_band_centre_of_the_bonded_atoms_when_clean_eV": -1.77, "largest_move_of_a_slab_atom_Å": 0.22, "wavenumbers_cm-1": "131i 40 53 69 80 96 105 120 133 145 167 191 202 211 216 242 255 271 283 318 376 397 435 520 537 609 617 624 639 666 706 807 958 1000 1016 1066 1074 1092 1122 1126 1162 1182 1335 1353 1364 1368 1377 1390 1394 1402 1406 1417 1419 1430 1439 1455 1493 2814 2878 2881 2907 2929 2936 2937 2953 2960 2966 2969 3004 3010 3010 3079", "structure_Å": "Al1 0.00 0.00 1.98; C2 -0.04 -0.63 3.84; H3 -1.06 -0.97 4.09; H4 0.63 -1.49 3.95; H5 0.25 0.14 4.58; C6 -1.05 2.09 2.25; H7 -1.96 1.61 2.64; H8 -0.27 2.06 3.03; H9 -1.28 3.17 2.16; C10 2.26 2.64 2.92; H11 3.21 3.21 2.93; H12 1.53 3.26 2.38; H13 1.91 2.50 3.95; N14 2.41 1.36 2.21; C15 3.14 0.40 2.82; C16 3.56 0.61 4.25; H17 2.70 0.59 4.93; H18 4.28 -0.15 4.58; H19 4.05 1.59 4.35; N20 3.48 -0.71 2.16; C21 4.04 -1.84 2.92; H22 5.11 -1.70 3.14; H23 3.94 -2.75 2.30; H24 3.48 -2.01 3.85; Rh(s) -1.83 -0.85 0.04; Rh(s) 0.89 -0.89 -0.03; Rh(s) -0.54 1.56 0.20; Rh(s) 2.24 1.49 0.14; Rh(s) 3.57 -0.84 0.12"}}, "notes": ["No barrier was sought between the gas and its adsorbed state."], "run_times": ["a search for a fragment's poses with the learned potential PET-MAD (88 atoms): 820 s on 16 vCPUs (AMD EPYC).", "a search for a step's saddles with the learned potential PET-MAD (88 atoms): 605 s on 16 vCPUs (Intel Xeon).", "rev-vdW-DF2 search for a saddle and its ends in our DFT code, with the learned potential PET-MAD choosing the steps (88 atoms): 663 s on 16 vCPUs (AMD EPYC).", "rev-vdW-DF2 relaxation of a slab in our DFT code (64 atoms): 27 s on 16 vCPUs (AMD EPYC).", "rev-vdW-DF2 single point on a slab in our DFT code, with a search for lower electronic states, 3 runs (64 to 88 atoms): 18 to 589 s each on 16 vCPUs (AMD EPYC, Intel Xeon).", "r²SCAN+rVV10 single point on a slab in our DFT code, with a search for lower electronic states, 2 runs (64 to 88 atoms): 101 to 185 s each on 16 vCPUs (AMD EPYC).", "optB88-vdW single point on a slab in our DFT code, with a search for lower electronic states, 2 runs (64 to 88 atoms): 40 to 111 s each on 16 vCPUs (AMD EPYC, Intel Xeon).", "RPBE single point on a slab in our DFT code, with a search for lower electronic states, 2 runs (64 to 88 atoms): 29 to 44 s each on 16 vCPUs (AMD EPYC).", "searches for saddles and their ends with a learned potential, and not DFT (88 atoms): 22 s on one shared H100.", "rev-vdW-DF2 force constants of an adsorbate by finite differences in our DFT code, 4 runs (88 atoms): 520 to 1,739 s each on 16 vCPUs (AMD EPYC, Intel Xeon)."]}